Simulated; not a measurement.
{"formula": "NaMnO2", "space_group": "C2/m", "property": "Bader charges", "method": {"name": "r²SCAN+U (U = 1.7 eV on Mn), with Bader's analysis of the density", "program": "our DFT code", "known_error": "In our tests on over 100 crystals, our DFT code's and VASP's mean charges of an element differed by 0.01 e in the median, and by about 0.3 e at most, in perchlorates, where our DFT code's match a calculation with all the electrons."}, "notes": ["A Bader charge is not an oxidation state: in a salt it's usually smaller, and in an alloy it also counts how the atoms share the space.", "Our own script averages the atoms' charges, and gives any maximum of the density on a bond between two like atoms of a non-metal or metalloid to those atoms.", "The remaining notes are on the crystal's structure and ground state.", "In our tests on oxides, the gap in r²SCAN with a U missed measured ones by 0.5 eV on average, and was about as often too wide as too narrow.", "r²SCAN+U can choose the wrong magnetic order, or give one to a crystal that really has none."], "structure": {"cell": {"a": 5.675, "b": 2.867, "c": 5.774, "beta": 113.26}, "sites": [["Na", "2a", 0, 0, 0], ["Mn", "2d", 0, 0.5, 0.5], ["O", "4i", 0.2059, 0, 0.7061]], "relaxed_in": "r²SCAN+U (U = 1.7 eV on Mn)", "starting_structure": "a measured one from the Crystallography Open Database"}, "values": {"mean_charges_e": {"Na": 0.87, "Mn": 1.77, "O": -1.32}, "mean_basin_volumes_Å3": {"Na": 7.6, "Mn": 8.3, "O": 13.6}}, "ground_state": {"method": "r²SCAN+U", "program": "our DFT code", "energy_above_hull_meV_per_atom": 0, "magnetic_order": "antiferromagnetic"}, "run_times": {"this_property": ["Our DFT code, r²SCAN+U single point with Bader charges (8 atoms, 504 k-points, spin-polarised): 19 s on 16 vCPUs (AMD EPYC)."]}}